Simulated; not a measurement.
{"formula": "AlN", "space_group": "P6_3mc", "property": "relaxed structure and ground state", "method": {"name": "PBE0", "program": "dft", "in_general": "The crystal is relaxed with density functional theory in a plane-wave PAW code, using PBE0, a hybrid functional with a quarter of exact exchange, with spin. DFT starts from a learned potential's guess (PET-MAD or PET-OMat) where that lies near the starting structure, and from the starting structure too where the guess goes far. A few collinear magnetic orders are tried wherever a moment survives, and the relaxation keeps the starting symmetry unless such an order lowers it. All this is at 0 K, for perfectly ordered crystals, without zero-point energy, spin–orbit coupling, a Hubbard U or long-range dispersion forces. Here r²SCAN relaxes each crystal first and searches its magnetic orders. PBE0 then relaxes it again on a coarser k-mesh, and its energy is corrected to the usual mesh by the change that r²SCAN shows between the two. In HSE06, where we tested it, that leaves an error of about 2 meV per atom in an insulator, and up to 20 in a metal. Where both functionals give a crystal no moments and a gap of over 0.15 eV, and r²SCAN shows that the coarser mesh displaces its structure, that is corrected in the same way."}, "values": {"volume_Å3_per_atom": 10.37, "density_g_per_cm3": 3.28, "formation_energy_eV_per_atom": -1.524, "band_gap_eV": 6.35, "least_direct_gap_eV": 6.35, "magnetic_order": "none"}, "structure": {"cell": {"a": 3.105, "c": 4.967}, "sites": [["Al", "2b", "1/3", "2/3", 0], ["N", "2b", "1/3", "2/3", 0.3821]], "relaxed_in": "PBE0", "starting_structure": "a measured one from the Crystallography Open Database", "before_relaxation": {"space_group": "P6_3mc", "cell": {"a": 3.111, "c": 4.978}, "sites": [["Al", "2b", "1/3", "2/3", 0], ["N", "2b", "1/3", "2/3", 0.385]]}}, "measured": ["Measured at an unlisted temperature: a = 3.111 Å and c = 4.978 Å (Wyckoff, Crystal Structures, volume 1, 1963; COD 9008860). The relaxed volume is 0.6% smaller. In the measured cell, the relaxed fractional coordinates put every atom within 0.01 Å of its measured place."], "notes_on_the_results": {"notes": ["Relaxed AlN: space group P6_3mc, 4 atoms in the primitive cell, 10.37 Å³ per atom, 3.28 g/cm³", "Neighbours: Al has 4 N (3 at 1.89 and 1 at 1.90 Å) [AlN₄ tetrahedron]. N has 4 Al (3 at 1.89 and 1 at 1.90 Å). The shortest Al–Al distance is 3.06 Å.", "Formation energy: −1.524 eV per atom, from fcc Al (space group Fm-3m) and N₂ molecules.", "Magnetism: no moments.", "r²SCAN had relaxed the crystal to 10.40 Å³ per atom.", "Band gap (PBE0): 6.35 eV, direct, at Γ. On this structure r²SCAN's gap is 4.90 eV, and direct."]}, "run_times": {"this_calculation": ["r²SCAN single point, 4 runs (4 atoms): from 2 s (100 k-points) to 11 s (320 k-points, spin-polarised) on 4 vCPUs (Intel Xeon), summing to 23 s.", "r²SCAN relaxation (4 atoms, 320 k-points, 4 steps): 13 s on 4 vCPUs (Intel Xeon).", "PBE0 relaxation (4 atoms, 100 k-points, 4 steps): 11 s on 16 vCPUs (Intel Xeon).", "r²SCAN single point with band energies, 2 runs (4 atoms, 320 k-points): 1 s (bands at 3 k-points) and 3 s (bands at 129 k-points) on 4 vCPUs (Intel Xeon).", "PBE0 single point (4 atoms, 144 k-points): 8 s on 16 vCPUs (Intel Xeon).", "Together these used 7.7 vCPU-minutes."]}}